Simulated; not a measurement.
{"formula": "CsPa(AsO4)2", "space_group": "P-3m1", "property": "orbital make-up of the electronic states", "method": {"name": "r²SCAN, with Löwdin's projections of the states", "program": "our DFT code", "known_error": "In our tests on 61 crystals, our DFT code and VASP agreed within 0.05 eV on a centre and 1 point on a share nine times in ten, but another choice of orbitals often changes a share by 10 to 60% of itself, and typically moves a centre by 0.1 eV, or by 0.3 for an early metal's d and 0.7 for a metal's p."}, "notes": ["Our DFT code projects the states on free atoms' orbitals, made orthogonal by Löwdin's method, and our own script averages over energy, so counts and shares are approximate.", "A shell's centre is the mean energy of the middle 80% of its filled states, over all its element's atoms, and its marks are the means around their 10% and 90% points. Its count includes its share of the bonds, so a formally empty shell has one too.", "What a shell has below the lowest energy that is counted, as in the 2s bands of N, O and F, is left out, so its count can be short.", "Energies are from the valence-band top, and states are counted down to −12 eV, or −17 for Cs 5p and As 4s. A shell may have gaps between its marks, so its centre is a mean and needn't be a level. Weight in a distant band can pull a mark far out, and the centre too.", "In reality the 5f states of Pa are much changed by spin–orbit coupling and by correlation, which are left out, so their figures are only a rough guide.", "The shares of the highest filled and the lowest empty state are means over any states that are degenerate with them. Those within 0.3 eV can differ, since a flatter band nearby can outweigh that state.", "The rest of the states lies in shells that aren't named, such as most elements' outer s, or in no orbital, as between the atoms. Most metals' empty p shells aren't projected on, so their neighbours' counts and shares take in part of that weight.", "The empty d shell of Cs isn't projected on, so the other atoms' shares take in part of that weight.", "The d shell of Pa is wide enough to take in part of the neighbours' states, so its weight in the filled states can be too high.", "These states are calculated without spin–orbit coupling, which would split Cs 5p.", "The remaining notes are on the crystal's structure and ground state.", "Few compounds of Pa have been made, so a missing competing phase is likelier than usual.", "Where empty 5f levels set the gap, that in r²SCAN can be far narrower than a hybrid functional's, and we haven't tested it against measurement.", "With spin–orbit coupling a gap in r²SCAN is usually too narrow, so it needn't be nearer the real one than the gap without."], "structure": {"cell": {"a": 5.707, "c": 8.817}, "sites": [["Cs", "1a", 0, 0, 0], ["Pa", "1b", 0, 0, 0.5], ["As", "2d", "1/3", "2/3", 0.2763], ["O", "2d", "1/3", "2/3", 0.0919], ["O", "6i", 0.1751, 0.8249, 0.3546]], "relaxed_in": "r²SCAN", "starting_structure": "a calculated one from the Alexandria database"}, "values": {"filled_shells": {"Cs 5p": {"electrons_per_atom": 6.0, "centre_eV": -5.56, "lower_mark_eV": -5.7, "upper_mark_eV": -5.2}, "Pa 6d": {"electrons_per_atom": 1.6, "centre_eV": -3.57, "lower_mark_eV": -7.2, "upper_mark_eV": -2.1}, "Pa 5f": {"electrons_per_atom": 1.5, "centre_eV": -2.51, "lower_mark_eV": -4.9, "upper_mark_eV": -1.0}, "As 4s": {"electrons_per_atom": 0.5, "centre_eV": -8.03, "lower_mark_eV": -10.4, "upper_mark_eV": -5.9}, "As 4p": {"electrons_per_atom": 1.2, "centre_eV": -4.31, "lower_mark_eV": -5.9, "upper_mark_eV": -1.7}, "O 2p": {"electrons_per_atom": 4.8, "centre_eV": -2.13, "lower_mark_eV": -5.4, "upper_mark_eV": -0.3}}, "shares_within_0.3_eV_of_the_valence_band_top_percent": {"O 2p": 94, "As 4p": 2, "Pa 5f": 1, "the rest": 3}, "shares_within_0.3_eV_of_the_conduction_band_bottom_percent": {"Pa 5f": 99}, "shares_of_the_highest_filled_state_percent": {"O 2p": 95, "Pa 5f": 1, "As 4p": 1, "the rest": 3}, "shares_of_the_lowest_empty_state_percent": {"Pa 5f": 99, "the rest": 1}}, "ground_state": {"method": "r²SCAN", "program": "our DFT code", "energy_above_hull_meV_per_atom": 0, "magnetic_order": "none"}, "notes_on_the_results": {"notes": ["The highest energy at which Cs 5p holds most of the states is −5.37 eV, with no empty range between that and the next filled states."]}, "run_times": {"this_property": ["Our DFT code, r²SCAN single point with density of states (12 atoms, 75 k-points, 847-point k-mesh for the density of states): 9 s on 16 vCPUs (AMD EPYC)."]}}